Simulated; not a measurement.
{"film": "amorphous InGaZnO₄ (cooled at 270 K/ps)", "defect": "one or two trapped holes", "method": "Plane-wave PAW DFT in our DFT code, at the one k-point (¼, ¼, ¼) and at the film's own fixed lattice. r²SCAN found the structures, with the middle of a smooth cutoff at 330 eV in the searches and then at 540 eV. HSE06, DD-PBE0 and HISS are single points at those structures, at 510 eV. DD-PBE0 has 1/ε∞ = 0.279 of exact exchange, by the film's calculated ε∞, and HISS is a double range-separated hybrid. An even number of electrons was relaxed without spin, and then tested for a lower magnetic state in r²SCAN, but not in the hybrids. \"HSE06, relaxed\" is no single point, but has each structure converged again in HSE06. At each charge DFT relaxed starting structures about the site. Where a first round of those gave a form of the wanted sort, with an even number of electrons, a learned potential proposed more. The lowest form of that sort was taken, which needn't be the lowest in the cell. Where hops were searched, it then settled, step by step, into any lower minimum that it reaches with its charge kept, either over less than 0.2 eV or, if that minimum is no hop away, by a way no higher than its lowest hop. The film wasn't annealed about it. No atom comes or goes, and charge 0 is the perfect film. At +2 two O are bonded, as a peroxide. The first starts lay within about 3.5 Å of the chosen O, and were followed wherever they relaxed to. At +1 one hole is trapped, within 4.2 Å of the chosen O, and may lie on other atoms. A single hole counts as trapped if two atoms have at least 0.45 of its spin in r²SCAN, by Hirshfeld's moments. r²SCAN tends to spread a hole, and to distort the film too little about it. It may find none where a hybrid would, and the hybrids' single points may bind one too weakly. That, or a missed form, would make the correlation energy U too low. So a hole was also relaxed in HSE06 directly, with the metals pushed back from one O near the defect, and the spin set there. It began from r²SCAN's lowest minimum, or from the form with no hole, and r²SCAN's starts may include its result. In \"HSE06, relaxed\", levels and comparisons between sites take the lower of the two forms, unless that hole went over 4.2 Å away. Where it's over 0.1 eV the lower, those comparisons leave out the other methods' values that involve this charge, as a film's means always do. They leave out those values in every method where HSE06's hole didn't stay at the defect, and r²SCAN's lies over 0.2 eV above one that spread or went elsewhere. A formation energy has the Fermi level at the same method's conduction edge and has Kumagai and Oba's correction for a charge's images. A level (q/q′) is the Fermi level at which those charges' lowest forms tie. Unless they say otherwise, levels are counted from the same method's conduction edge in the perfect cell, with its atoms at rest, so a positive one is in the band. The valence edge is that cell's highest filled level, and a level under it means that the holes would rather be in the band. Two charges' forms may lie at different places, and what is calculated from both then includes the energy of that move. A site that has no such form, as one that traps nothing, has no value. Two sites that lead to one form count once. Each quantity is over the sites that have it in all the methods shown, if there are at least four, and a method that lacks over a fifth of its sites isn't shown. Any groups are by the metals about the defect's anion, or for a level or a filling about the O that was taken out.", "film's_making": "The film is modelled by 8 cubic, periodic and stoichiometric cells of 168 atoms, with no surface and no hydrogen of their own. A learned potential cooled each from a melt, at 270 K/ps from 1,900 to 700 K, at no pressure. r²SCAN relaxed the cells to zero pressure, though a cube keeps a shear stress of about 1 GPa, and aged them: it put a vacancy (neutral, and +2) or a proton at each O, or a hydride beside each metal atom, relaxed, undid that and relaxed again, and kept any form that was over 0.04 eV lower with no O–O or metal–metal bond. A wider search can still find lower ones. A sputtered or ALD film isn't made so, and its structure may differ.", "known_errors": {"levels": "At 30 sites of ten such defects in three compositions, r²SCAN's search was repeated with up to twice the starts and other random shakes. Of their 55 forms, 51 kept their energy within 0.05 eV. The other four differed by 0.3 to 0.5 eV (20 to 35% of r²SCAN's mean gap), two each way, so a search can miss a lower form. In cells four times as large, relaxed again in r²SCAN at the lower cutoff and with no new search, 55 formation energies moved by 0.13 eV, and 39 levels by 0.12 (root mean squares; both about 9% of that gap). Those of charged added O, of two holes and of two trapped electrons moved by up to 0.5. One lone hole spread further there. At the same structures, 16 r²SCAN levels differed in VASP by 0.04 eV, and 47 formation energies by 0.08 (root mean squares; 3 and 6% of that gap). From each method's conduction edge, 27 two-electron levels of added O, and of N, F or Cl in an O's place, lay on average 0.60 eV higher in r²SCAN than in the RPA with G₀W₀'s edge, and 0.42 higher in HSE06 (20 and 14% of G₀W₀'s gap). DD-PBE0's and HISS's differed from the RPA's by 2 and 4% of it (root mean squares)."}, "lab_check": {"levels": "No energy or level of this defect in an amorphous film was compared with a measurement, so those and their trends with composition are unchecked. We found no sound measured energy of a peroxide of In, Ga or Zn. In crystals, the enthalpies of making Li₂O₂, SrO₂ and BaO₂ from their metals' oxides and O₂ were compared with measured ones, at 298 K and with r²SCAN's harmonic modes. HSE06's were too high by 0.29 eV for each added O (a root mean square; 49% of their size), which misses our bar of 0.2 eV, DD-PBE0's by 49%, HISS's by 41% and r²SCAN's by 27%. HSE06's changes between metals were off by 17% of the measured changes, within our bar of 50%. In crystalline β-Ga₂O₃ a spin resonance is put down to a hole that traps itself on one O, though that is disputed. r²SCAN's search found none there, which is a miss. HSE06's direct relaxation was added after that, and so doesn't count, but traps one, with its level 0.14 eV (3% of the gap) over the valence edge. HSE06's gap of amorphous InGaZnO₄ is 21% under measured ones, and DD-PBE0's and HISS's are 8 to 9% over."}, "density_g/cm³": 5.75, "sites": "8 in 8 cells, each an O that was chosen for having the largest share of its cell's highest filled level in r²SCAN", "of_which_are_in_a_lower_form_of_their_cell,_to_which_the_defect_led,_and_needn't_be_typical": 4, "mean_gap_eV": {"r²SCAN": 1.38, "HSE06": 2.49, "DD-PBE0": 3.47, "HISS": 3.41, "HSE06, relaxed": 2.54}, "sites_with_a_form_from_r²SCAN's_search,_by_charge": {"+2": 8, "+1": 7}, "the level (+2/0) from the conduction edge, in eV": {"sites": 8, "mean": {"r²SCAN": -1.49, "HSE06": -1.68, "DD-PBE0": -2.1, "HISS": -2.13, "HSE06, relaxed": -1.7}, "standard_deviation": {"r²SCAN": 0.17, "HSE06": 0.19, "DD-PBE0": 0.2, "HISS": 0.23, "HSE06, relaxed": 0.19}, "least": {"r²SCAN": -1.73, "HSE06": -1.9, "DD-PBE0": -2.31, "HISS": -2.32, "HSE06, relaxed": -1.91}, "most": {"r²SCAN": -1.17, "HSE06": -1.28, "DD-PBE0": -1.69, "HISS": -1.63, "HSE06, relaxed": -1.32}}, "the level (+2/+1) from the conduction edge, in eV": {"sites": 7, "mean": {"HSE06, relaxed": -1.56}, "standard_deviation": {"HSE06, relaxed": 0.24}, "least": {"HSE06, relaxed": -1.78}, "most": {"HSE06, relaxed": -1.04}}, "the level (+1/0) from the conduction edge, in eV": {"sites": 7, "mean": {"HSE06, relaxed": -1.88}, "standard_deviation": {"HSE06, relaxed": 0.25}, "least": {"HSE06, relaxed": -2.3}, "most": {"HSE06, relaxed": -1.59}}, "the level (+2/0) over the valence edge, in eV": {"sites": 8, "mean": {"r²SCAN": -0.11, "HSE06": 0.82, "DD-PBE0": 1.37, "HISS": 1.28, "HSE06, relaxed": 0.84}, "standard_deviation": {"r²SCAN": 0.2, "HSE06": 0.22, "DD-PBE0": 0.22, "HISS": 0.25, "HSE06, relaxed": 0.21}, "least": {"HSE06": 0.63, "DD-PBE0": 1.19, "HISS": 1.1, "HSE06, relaxed": 0.66}, "most": {"HSE06": 1.32, "DD-PBE0": 1.89, "HISS": 1.88, "HSE06, relaxed": 1.33}}, "the level (+2/+1) over the valence edge, in eV": {"sites": 7, "mean": {"HSE06, relaxed": 1.03}, "least": {"HSE06, relaxed": 0.73}, "most": {"HSE06, relaxed": 1.6}}, "the level (+1/0) over the valence edge, in eV": {"sites": 7, "mean": {"HSE06, relaxed": 0.71}, "standard_deviation": {"HSE06, relaxed": 0.22}, "least": {"HSE06, relaxed": 0.36}, "most": {"HSE06, relaxed": 1.05}}, "the correlation energy U, which is the second electron's level less the first's, in eV": {"sites": 7, "mean": {"HSE06, relaxed": -0.32}, "most": {"HSE06, relaxed": 0.05}}, "the formation energy at charge +2, in eV": {"sites": 8, "mean": {"r²SCAN": 2.98, "HSE06": 3.35, "DD-PBE0": 4.2, "HISS": 4.26, "HSE06, relaxed": 3.4}, "standard_deviation": {"r²SCAN": 0.34}, "least": {"r²SCAN": 2.35, "HSE06": 2.57, "DD-PBE0": 3.38, "HISS": 3.26, "HSE06, relaxed": 2.63}, "most": {"r²SCAN": 3.46, "HSE06": 3.8, "DD-PBE0": 4.63, "HSE06, relaxed": 3.82}}, "the formation energy at charge +1, in eV": {"sites": 7, "mean": {"HSE06, relaxed": 1.88}, "standard_deviation": {"HSE06, relaxed": 0.25}, "least": {"HSE06, relaxed": 1.59}, "most": {"HSE06, relaxed": 2.3}}}